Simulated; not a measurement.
{"formula": "Zr9Zn4O3", "space_group": "P6_3/mmc", "property": "magnetic moments under pressure", "method": {"name": "r²SCAN, from cells of slightly less and more volume with the shape and atoms relaxed, at 0 K", "program": "dft", "known_error": "In our tests of r²SCAN on three strongly magnetic metals, the net moment's fall with pressure was within 12% of the measured one in two of them, but three times too small in YFe₂, and in 29 crystals whose d ln m/d ln V was 1 or more, another meta-GGA found no magnetic order in half, and typically differed by a factor of two in the rest."}, "caution": "Some of these results are doubtful; see the notes after them.", "values": {"log_moment_slope_with_log_volume": null, "hydrostatic_bulk_modulus_GPa": 136}, "structure": {"cell": {"a": 8.521, "c": 8.42}, "sites": [["Zr", "6h", 0.4508, 0.9016, 0.25], ["Zr", "12k", 0.2085, 0.417, 0.5695], ["Zn", "2a", 0, 0, 0], ["Zn", "6h", 0.1075, 0.215, 0.25], ["O", "6g", 0.5, 0, 0]], "relaxed_in": "r²SCAN", "starting_structure": "a guess, made by putting other elements into another crystal's structure, and relaxing or resizing it with learned potentials"}, "ground_state": {"method": "r²SCAN", "program": "dft", "energy_above_hull_meV_per_atom": 11, "magnetic_order": "ferromagnetic", "kind_of_order_is_decided_in_this_method": false}, "notes_on_the_results": {"notes": ["With 2% less and more volume (steps of 0.02 in ln V), and the shape and atoms relaxed, in the same magnetic order, the pressure changes by +2.82 and −2.60 GPa, which is a bulk modulus of 136 GPa. Each 1% of volume changes a by 0.35% and c by 0.30%.", "The integral of the spin density's size, which is 0.10 μB per atom, changes by −6.09% when squeezed and by +2.80% when stretched. Those make no single slope, as where the spin state changes. The squeezed side alone gives a d ln m/d ln V of 3.04 and the stretched side 1.40, and neither counts as a result.", "The remaining notes are on the crystal's structure and ground state.", "The magnetic order is undecided, since the lowest states are too close to rank with confidence. DFT often gives a metal weak moments that the real one lacks, so this one's may not be real."]}, "run_times": {"this_property": ["r²SCAN relaxation in a fixed cell, 5 runs (32 atoms, 6×6×6 k-mesh, spin-polarised): from 43 s (2 steps) to 3.3 min (3 steps) on 16 vCPUs, summing to 9.9 min."]}}